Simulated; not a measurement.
{"formula": "La2YScSe6", "space_group": "P2_1/c", "property": "band gap under pressure", "method": {"name": "r²SCAN+rVV10, from cells of slightly less and more volume with the shape and atoms relaxed, at 0 K", "program": "dft", "known_error": "In our tests of r²SCAN on nine mostly stiff crystals without moments, the gap's dE/d ln V was on average 1.0 eV from the measured one and its dE/dP 7 meV per GPa, though a soft crystal's error per GPa can be many times that."}, "notes": ["The remaining notes are on the crystal's structure and ground state.", "The gap in r²SCAN+rVV10 is typically 20 to 30% too narrow, by our tests."], "structure": {"cell": {"a": 6.877, "b": 7.649, "c": 12.235, "beta": 123.53}, "sites": [["La", "4e", 0.2924, 0.1023, 0.752], ["Y", "2a", 0, 0, 0], ["Sc", "2d", 0.5, 0, 0.5], ["Se", "4e", 0.1214, 0.041, 0.2575], ["Se", "4e", 0.2432, 0.6792, 0.0643], ["Se", "4e", 0.3993, 0.1901, 0.0654]], "relaxed_in": "r²SCAN+rVV10", "starting_structure": "a calculated one from the Alexandria database"}, "values": {"gap_slope_with_pressure_meV_per_GPa": -17.8, "gap_slope_with_log_volume_eV": 1.11, "least_direct_gap_slope_with_log_volume_eV": 1.11, "hydrostatic_bulk_modulus_GPa": 62.0}, "ground_state": {"method": "r²SCAN+rVV10", "program": "dft", "energy_above_hull_meV_per_atom": 15, "band_gap_eV": 1.87, "magnetic_order": "none"}, "notes_on_the_results": {"notes": ["With 2% less and more volume (steps of 0.02 in ln V), and the shape and atoms relaxed, the pressure changes by +1.29 and −1.19 GPa, which is a bulk modulus of 62.0 GPa. Each 1% of volume changes a by 0.50%, b by 0.14% and c by 0.39%, and the angles too.", "The r²SCAN+rVV10 gap changes by −24 meV when squeezed and by +20 meV when stretched, so dE/d ln V is 1.11 eV and dE/dP is −17.8 meV per GPa.", "The gap stays direct, so the least direct gap has nearly the same slope."]}, "run_times": {"this_property": ["r²SCAN+rVV10 relaxation in a fixed cell, 9 runs (20 atoms, 72 k-points): from 11 s (1 step) to 89 s (3 steps) on 16 vCPUs, summing to 6.0 min.", "r²SCAN+rVV10 single point with band energies, 3 runs (20 atoms, 24 k-points, bands at 38 k-points): 11 to 13 s each on 16 vCPUs (AMD EPYC), summing to 35 s.", "Together these used 1.8 vCPU-hours."]}}